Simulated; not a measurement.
{"formula": "ScRh3", "space_group": "P6_3/mmc", "property": "orbital make-up of the electronic states", "method": {"name": "r²SCAN, with Löwdin's projections of the states", "program": "our DFT code", "known_error": "In our tests on 61 crystals, our DFT code and VASP agreed within 0.05 eV on a centre and 1 point on a share nine times in ten, but another choice of orbitals often changes a share by 10 to 60% of itself, and typically moves a centre by 0.1 eV, or by 0.3 for an early metal's d and 0.7 for a metal's p."}, "notes": ["Our DFT code projects the states on free atoms' orbitals, made orthogonal by Löwdin's method, and our own script averages over energy, so counts and shares are approximate.", "A shell's centre is the mean energy of the middle 80% of its filled states, over all its element's atoms, and its marks are the means around their 10% and 90% points. Its count includes its share of the bonds, so a formally empty shell has one too.", "Energies are from the Fermi level, and states are counted down to −12 eV, or −17 for Sc 3d. A shell may have gaps between its marks, so its centre is a mean and needn't be a level. Weight in a distant band can pull a mark far out, and the centre too.", "Densities of states are of both spins, and are converged to about 5%, except beside narrow peaks and in dips. Those at the Fermi level are averaged over about 0.1 eV, so beside a steep edge they take in its tail.", "The rest of the states lies in shells that aren't named, such as most elements' outer s, or in no orbital, as between the atoms. Most metals' empty p shells aren't projected on, so their neighbours' counts and shares take in part of that weight.", "The d shell of Sc is wide enough to take in part of the neighbours' states, so its weight in the filled states and at the Fermi level can be too high."], "values": {"filled_shells": {"Sc 3d": {"electrons_per_atom": 1.8, "centre_eV": -2.43, "lower_mark_eV": -4.6, "upper_mark_eV": -0.5}, "Rh 4d": {"electrons_per_atom": 8.3, "centre_eV": -2.54, "lower_mark_eV": -4.5, "upper_mark_eV": -0.7}}, "states_at_the_fermi_level_per_eV_per_atom": 0.61, "mean_states_per_eV_per_atom_in_ranges_from_the_fermi_level": {"−1.5 to 0 eV": 1.36, "−0.3 to 0 eV": 0.68, "0 to 0.3 eV": 0.67, "0 to 1.5 eV": 0.65}, "shares_at_the_fermi_level_percent": {"Rh 4d": 74, "Sc 3d": 11, "the rest": 15}, "states_at_the_fermi_level_per_eV_per_atom_of_its_element": {"Sc 3d": 0.26, "Rh 4d": 0.6}}, "structure": {"cell": {"a": 5.557, "c": 4.448}, "sites": [["Sc", "2c", "1/3", "2/3", 0.25], ["Rh", "6h", 0.8368, 0.6736, 0.25]], "relaxed_in": "r²SCAN", "starting_structure": "a calculated one from the Alexandria database"}, "ground_state": {"method": "r²SCAN", "program": "our DFT code", "energy_above_hull_meV_per_atom": 28, "magnetic_order": "none"}, "notes_on_the_results": {"notes": ["Within 1.5 eV of the Fermi level the density of states, per eV and atom and averaged over about 0.1 eV, is highest (1.90) at the lower end of that range. Within 1.5 eV of the Fermi level it is lowest (0.082) at the upper end of that range.", "The remaining notes are on the crystal's structure and ground state.", "The crystal lies 28 meV per atom above another structure of this formula, a measured one (COD 2310176) in space group Pm-3m."]}, "run_times": {"this_property": ["Our DFT code, r²SCAN single point with density of states (8 atoms, 8×8×8 k-mesh, 2,940-point k-mesh for the density of states): 47 s on 4 vCPUs (Intel Xeon)."]}}